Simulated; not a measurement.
{"formula": "BaNiSc2S4", "space_group": "Cmcm", "property": "elastic stiffness", "method": {"name": "r²SCAN, from the stresses under strains of about 1% with the atoms relaxed, at 0 K", "program": "dft", "known_error": "In our tests of r²SCAN on semiconductors and insulators without moments, the bulk modulus was typically 6% from the measured one (167 crystals), and the shear modulus 4%, mostly too high (57). The strained cells have tetrahedra with Blöchl's correction."}, "notes": ["The constants are the independent ones, in Voigt's notation, with x along a and y in the plane of a and b.", "The first three moduli are a polycrystal's, as Hill's means of Reuss's and Voigt's bounds, and they give the sound speeds and the Debye temperature. The hydrostatic bulk modulus is a single crystal's, in the limit of zero pressure. The minimum conductivity is Cahill's estimate of what vibrations alone would carry in the same solid fully disordered, at high temperature, and isn't the crystal's.", "An elastically stable crystal can still have unstable vibrations."], "caution": "The crystal's structure or ground state is in some doubt; see the notes after the results.", "structure": {"cell": {"a": 3.816, "b": 12.977, "c": 12.98}, "sites": [["Ba", "4c", 0, 0.1059, 0.25], ["Ni", "4c", 0, 0.8375, 0.25], ["Sc", "8f", 0, 0.3639, 0.0664], ["S", "4a", 0, 0, 0], ["S", "4c", 0, 0.4277, 0.25], ["S", "8f", 0, 0.2629, 0.6093]], "relaxed_in": "r²SCAN", "starting_structure": "a calculated one from the Alexandria database"}, "values": {"bulk_modulus_GPa": 82.5, "shear_modulus_GPa": 45.1, "young_modulus_GPa": 114, "poisson_ratio": 0.27, "elastically_stable": true, "elastic_constants_GPa": {"C11": 163, "C12": 55.1, "C13": 39.8, "C22": 133, "C23": 53.4, "C33": 151, "C44": 39.4, "C55": 39.8, "C66": 49.5}, "density_g_per_cm3": 4.28, "hydrostatic_bulk_modulus_GPa": 82.4, "bulk_modulus_bounds_GPa": [82.4, 82.6], "shear_modulus_bounds_GPa": [44.5, 45.6], "universal_anisotropy_index": 0.13, "bulk_over_shear_modulus": 1.83, "young_moduli_along_x_y_z_GPa": [138, 103, 127], "linear_compressibilities_along_x_y_z_per_TPa": [3.65, 4.37, 4.11], "longitudinal_sound_speed_km_per_s": 5.77, "transverse_sound_speed_km_per_s": 3.25, "mean_sound_speed_km_per_s": 3.61, "debye_temperature_K": 396, "minimum_lattice_thermal_conductivity_W_per_m_K": 0.92}, "ground_state": {"method": "r²SCAN", "program": "dft", "energy_above_hull_meV_per_atom": 65, "magnetic_order": "none"}, "notes_on_the_results": {"notes": ["The remaining notes are on the crystal's structure and ground state.", "In r²SCAN, a gap as narrow as this crystal's is often half the real one, or less."]}, "run_times": {"this_property": ["r²SCAN relaxation in a fixed cell for the elastic constants, 7 runs (16 atoms, 1,944 k-points): from 70 s (5 steps) to 5.8 min (7 steps) on 16 vCPUs, summing to 24 min.", "r²SCAN single point for the elastic constants (16 atoms, 1,944 k-points): 72 s on 16 vCPUs (Intel Xeon).", "Together these used 6.7 vCPU-hours."]}}